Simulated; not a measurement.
{"film": "amorphous In–Zn oxide (In:Zn = 5:1)", "defect": "one added H", "series": "Added H atoms in amorphous In–Zn oxide (In:Zn = 5:1), from site to site", "method": "Plane-wave PAW DFT in our DFT code, at the one k-point (¼, ¼, ¼) and at the film's own fixed lattice. r²SCAN found the structures, with the middle of a smooth cutoff at 330 eV in the searches and then at 540 eV. HSE06, DD-PBE0 and HISS are single points at those structures, at 510 eV. DD-PBE0 has 1/ε∞ = 0.244 of exact exchange, by the film's calculated ε∞, and HISS is a double range-separated hybrid. An even number of electrons was relaxed without spin, and then tested for a lower magnetic state in r²SCAN, but in the hybrids only at saddles with a narrow gap. \"HSE06, relaxed\" is no single point, but has each structure converged again in HSE06. At each charge DFT relaxed starting structures about the site, and for a full shell that stayed there a learned potential proposed more. The lowest form at the site was taken, which needn't be the lowest in the cell. Where hops were searched, it then settled, step by step, into any lower minimum that it reaches with its electrons kept, either over less than 0.2 eV or, if that minimum is no hop away, by a way no higher than its lowest hop. Values are for the settled form unless they say otherwise. H was searched throughout one sphere, of radius 3.5 Å about an O, so its forms lie at different places. At +1 it's a hydroxyl. At −1 it was searched as H⁻ on metal, and separately as a hydroxyl beside two electrons that metals trap within 4.2 Å of the H, and a level takes the lower of those in each method unless it says otherwise. That second search mostly began by drawing two metals together as the O between them made way. It had no learned potential, hops or settling, so how fast its form arises is unknown, and charge 0 wasn't started from it. A formation energy has the Fermi level at the conduction edge, counts O from ½O₂ and H from ½H₂ at rest, and has Kumagai and Oba's correction for a charge's images. A level (q/q′) is the Fermi level at which those charges tie. Levels are counted from the same method's conduction edge in the perfect cell, with its atoms at rest, so a negative one is in the gap and a positive one in the band. That edge is at Γ, from a 2×2×2 mesh. Electrons that spread over more than a quarter of the atoms are the band's, and give no value. Atoms' shares and charges, lengths and harmonic wavenumbers are r²SCAN's. A free energy adds the ideal gas and three modes for each atom that comes or goes, and no other change in the film's vibrations or edges. To see whether the glass itself had relaxed, each full shell's form was undone, with any missing O put back in the best of up to 25 holes. A form one hop away wasn't, and may include such a gain. It's the end of one of the lowest few hops, and others may end lower. In, Ga and Zn count as bonded to O within 2.65, 2.35 and 2.5 Å, and to H within 2.45, 2.2 and 2.25. A bond to O is broken or made if it passes that by 0.15 Å on both sides. Coordinates are in Å from the O, the vacant site, the H or the middle of two H.", "film's_making": "The film is modelled by 7 cubic, periodic and stoichiometric cells of 174 atoms, with no surface and no hydrogen of their own. A learned potential cooled each from a melt, at 30 K/ps from 1,900 to 700 K, at no pressure. Most compositions were cooled more slowly, but those like this one then tend to crystallise. 1 more of this film's cells was dropped for beginning to crystallise. r²SCAN relaxed the cells to zero pressure, though a cube keeps a shear stress of about 1 GPa, and aged them: it put a vacancy (neutral, and +2) or a proton at each O, or a hydride beside each metal atom, relaxed, undid that and relaxed again, and kept any form that was over 0.04 eV lower with no O–O or metal–metal bond. A wider search can still find lower ones. A sputtered or ALD film isn't made so, and its structure may differ.", "known_errors": "At 34 sites r²SCAN's search was repeated with twice the effort and another seed. Of their 60 forms, 49 kept their energy within 0.05 eV. Seven came out lower, by up to 0.4 eV (about 30% of r²SCAN's gap), and four higher, by up to 0.75. Forms in five compositions were relaxed again in cells eight times as large, in r²SCAN at the lower cutoff and with no new search. Some bare vacancies then gave their electrons to the band, and fell by 0.4 to 1.5 eV (30% of r²SCAN's gap or more), so the small cell can hold forms that a film wouldn't. They were all three neutral ones whose filled level lay within 0.3 eV of the conduction edge, three of 13 from there to 0.7, and seven of nine at +1 within 0.6, but none of 13 deeper forms. With electrons kept at the defect, 39 levels moved by 0.05 eV (root mean square; 4% of that gap), and 81 formation energies by 0.06, but 20 others, in which more than five atoms move over 0.5 Å, by 0.18 (15%). At the same structures, 16 r²SCAN levels differed in VASP by 0.04 eV, and 40 formation energies by 0.07 (root mean squares; 3 and 5% of the gap). From each method's conduction edge, 29 levels lay on average 0.57 eV higher in r²SCAN than in the RPA with G₀W₀'s edge, and 0.40 higher in HSE06 (19 and 14% of G₀W₀'s gap). DD-PBE0's and HISS's differed from the RPA's by 2 and 5% of it (root mean squares), though their gaps are 17% wider. Those tests were made before the hydroxyl was searched at −1. With about twice the starts its energy stayed within 0.05 eV at 17 of 24 sites, fell at six, by up to 0.3 eV (about 25% of r²SCAN's gap), and rose at one, by 0.4. A site then also starts from the whole cell's other minima, which lowered about one in eight, by a median of 0.3 eV and up to 1.2. Others may be missed by as much. In cells eight times as large, 20 forms with two electrons trapped beside one H were relaxed again too. Five of the nine whose filled level lay over r²SCAN's conduction edge or within 0.3 eV of it gave them to the band, but none of 11 deeper ones. With their electrons kept, their levels moved by 0.05 eV (root mean square; 3% of r²SCAN's gap). With the hydroxyl, 13 r²SCAN levels differed in VASP by 0.02 eV (2% of the gap), and 11 lay on average 0.57 eV over the RPA's, HSE06's 0.36 over, DD-PBE0's 0.04 under and HISS's 0.06 over (19, 12, 1 and 2% of G₀W₀'s gap). The correction for images puts its whole charge at the H, which by a model of two point charges lowers its level by about 0.02 eV.", "lab_check": "We found no measured thermodynamic level or formation energy of this defect in an amorphous film, so those and their trends with composition are unchecked. r²SCAN and HSE06 make H a shallow donor in crystalline ZnO, In₂O₃ and β-Ga₂O₃, as H or muonium is observed to be, while DD-PBE0 and HISS put its (+1/−1) level 0.3 eV under β-Ga₂O₃'s conduction edge. In dense amorphous InGaZnO₄ each method makes the lowest H⁺ stabler than the lowest H⁻ up to the conduction edge, in all eight cells, and in HSE06 no neutral atom was stable at any of 58 sites, as measured carriers and muons imply. A hydroxyl beside two trapped electrons, which was searched after that check, is stabler than the cell's lowest H⁺ at the edge in one of them in DD-PBE0 and HISS, and in none in r²SCAN or HSE06. With no bar set, H⁻'s filled level there (at the 50 or so sites where it stood out from the valence band) was on average 27% shallower in HSE06 than a measured state that grows with H but may be OH's, and 3 to 6% deeper in HISS and DD-PBE0. Five of hydrogen's harmonic wavenumbers in crystalline ZnO and In₂O₃ were 5.3% from measured ones in r²SCAN (root mean square, with the stretches' anharmonicity taken out), which just misses our bar of 5%. HSE06's gap of amorphous InGaZnO₄ is 21% under measured ones, and DD-PBE0's and HISS's are 8 to 9% over.", "cell": {"atoms": "In60 Zn12 O102", "side_Å": 13.25, "film's_density_g/cm³": 6.63}, "site": "cell 4, site 96, an O that was chosen at random, apart from its cell's others", "cell's_gap_eV": {"r²SCAN": 0.75, "HSE06": 1.75, "DD-PBE0": 2.38, "HISS": 2.64, "HSE06, relaxed": 1.83}, "calculated_static_permittivity_in_the_correction": 15.4, "charges": [{"charge": "+1", "starting_structures": "53, of which 8 went to another place or bonding", "hydrogen_is": "a hydroxyl", "hydrogen": [{"nearest_O_Å": 1.02, "next_O_Å": 1.59, "between_those_O_Å": 2.6, "nearest_O's_metals": "In at 2.26 Å (5 O), In at 2.26 Å (6 O), In at 2.30 Å (5 O)", "Bader_charge_e": 0.61}], "from_the_chosen_site_Å": 2.92, "film's_change": {"furthest_move": "Zn by 1.71 Å", "move_over_0.5_Å": "3 Zn, 1 O and 1 In", "bonds_broken": "2 In–O and 3 Zn–O", "bonds_made": "3 Zn–O"}, "atoms_within_3.5_Å_xyz": "H 0.00 0.00 0.00; O 0.39 -0.12 -0.94; O -0.46 0.32 1.48; O -0.11 2.42 -0.65; In -1.16 1.15 -1.99; In 1.46 -2.09 -0.61; In 1.83 1.67 -0.91; In 1.54 0.49 2.25; Zn -2.35 -1.53 -0.48; O 1.97 -1.50 1.41; O -0.58 -2.74 -0.73; In -0.98 2.41 1.66; O 2.87 0.95 0.71; O -2.88 0.16 -1.34; In -0.89 -1.25 2.94; O -2.26 -2.00 1.41", "H's_wavenumbers_cm⁻¹": [2657, 1274, 1152], "formation_energy_eV": {"r²SCAN": -1.6, "HSE06": -1.58, "DD-PBE0": -1.3, "HISS": -1.24, "HSE06, relaxed": -1.52}, "of_which_the_images'_correction_in_r²SCAN_eV": 0.07}, {"charge": "0", "searched_without": "any start from the hydroxyl beside trapped electrons, which with one electron may be a form too, and the lowest", "starting_structures": "2, of which 2 gave electrons to the conduction band", "no_form": "r²SCAN found none here, and the hybrids weren't tried."}, {"charge": "−1", "searched_as": "H⁻ on metal", "starting_structures": "45, of which 2 went to another place or bonding and 24 gave electrons to the conduction band", "hydrogen_is": "H on metal", "hydrogen": [{"nearest_O_Å": 2.223, "its_metals": "In at 1.76 Å (5 O), In at 1.94 Å (4 O), In at 2.14 Å (6 O)", "Bader_charge_e": -0.44}], "from_the_chosen_site_Å": 1.99, "film's_change": {"furthest_move": "O by 0.70 Å", "move_over_0.5_Å": "1 O", "bonds_broken": "1 In–O"}, "atoms_within_3.5_Å_xyz": "H 0.00 0.00 0.00; In -1.63 0.43 0.52; In 1.27 -1.46 0.10; In 0.86 1.90 -0.48; O 1.66 -0.11 -1.48; O -0.29 1.86 1.60; O -0.55 -2.42 -0.18; O -1.21 1.91 -1.10; O 1.47 -0.71 2.13; O -1.46 -1.22 2.24; O -2.69 -0.43 -1.30; Zn -1.56 0.59 -2.58; O 2.50 1.67 0.85; In 1.39 1.35 2.78", "H's_wavenumbers_cm⁻¹": [1841, 1008, 591], "highest_filled_Kohn–Sham_level_with_over_8%_on_H,_where_near_or_over_the_valence_edge_eV": {"r²SCAN": -0.71, "HSE06": -1.52, "DD-PBE0": -2.14, "HISS": -2.33}, "formation_energy_eV": {"r²SCAN": 2.08, "HSE06": 1.9, "DD-PBE0": 1.62, "HISS": 1.48}, "of_which_the_images'_correction_in_r²SCAN_eV": 0.08, "to_add_for_a_free_energy_eV": {"for its H, against 0.05 bar of H₂": {"100 °C": 0.33, "250 °C": 0.45}}}, {"charge": "−1", "searched_as": "a hydroxyl beside two trapped electrons", "starting_structures": "100, of which 79 gave electrons to the conduction band, 6 trapped their charge elsewhere in the film and 2 went to another place or bonding", "hydrogen_is": "a hydroxyl", "hydrogen": [{"nearest_O_Å": 1.0, "next_O_Å": 1.56, "between_those_O_Å": 2.54, "nearest_O's_metals": "In at 2.14 Å (5 O), In at 2.15 Å (6 O)", "Bader_charge_e": 0.62}], "trapped_electrons": {"of_the_highest_filled_level": "In with 5 O has 17% (and gains 0.53 e), In with 4 O has 14% (and gains 0.38 e)", "closest_of_those_metals": "In–In at 3.05 Å, against 4.47 in the perfect film"}, "from_the_chosen_site_Å": 2.07, "film's_change": {"furthest_move": "O by 2.85 Å", "move_over_0.5_Å": "11 O, 4 Zn and 2 In", "bonds_broken": "11 In–O and 3 Zn–O", "bonds_made": "7 In–O and 6 Zn–O"}, "atoms_within_3.5_Å_xyz": "H 0.00 0.00 0.00; O 0.07 0.95 -0.29; O 0.27 -1.47 0.46; In 2.12 -1.44 -0.63; In -1.72 2.07 0.03; In 1.79 2.02 0.44; O -1.34 1.54 2.16; In -0.22 -0.01 2.98; In -0.88 -2.88 -0.63; O 1.89 -0.44 -2.42; O -3.06 0.41 -0.44; O -1.24 -1.76 -2.34; O 1.88 0.81 2.44; O 3.34 0.38 0.00; O -0.98 1.00 -3.11; Zn 0.82 -2.80 1.89", "H's_wavenumbers_cm⁻¹": [2963, 1163, 930], "trapped_electrons'_Kohn–Sham_level_eV": {"r²SCAN": 0.21, "HSE06": -0.15, "DD-PBE0": -0.73, "HISS": -0.48, "HSE06, relaxed": -0.39}, "formation_energy_eV": {"r²SCAN": 1.05, "HSE06": 0.64, "DD-PBE0": 0.38, "HISS": 0.34, "HSE06, relaxed": 0.58}, "of_which_the_images'_correction_in_r²SCAN_eV": 0.05, "relaxed_at_+1,_in_r²SCAN_at_the_lower_cutoff": {"over_the_form_given_at_+1_eV": 1.57, "film's_furthest_atom_from_its_first_place_Å": 2.96}}], "level_(+1/−1)_from_the_conduction_edge_eV": {"r²SCAN": 1.32, "HSE06": 1.11, "DD-PBE0": 0.84, "HISS": 0.79, "HSE06, relaxed": 1.05}, "that_level_with_each_form_at_−1_eV": {"searched as H⁻ on metal": {"r²SCAN": 1.84, "HSE06": 1.74, "DD-PBE0": 1.46, "HISS": 1.36}, "searched as a hydroxyl beside two trapped electrons": {"r²SCAN": 1.32, "HSE06": 1.11, "DD-PBE0": 0.84, "HISS": 0.79, "HSE06, relaxed": 1.05}}, "stable_charge_at_the_conduction_edge,_before_any_hop": {"r²SCAN": "+1", "HSE06": "+1", "DD-PBE0": "+1", "HISS": "+1", "HSE06, relaxed": "+1"}, "those_methods_agree_on_it": true, "notes": ["At charge +1, the film doesn't go back once the defect is undone, but in r²SCAN stays 0.19 eV over where it began.", "In the first form at −1, relaxing in HSE06 led to another structure, with a move of 0.5 Å, so that has no value.", "In the second form at −1, in r²SCAN and HSE06, the highest filled level lies over the conduction edge or within 0.3 eV of it, so in a larger cell the band may take its electrons.", "In the second form at −1, the film doesn't go back once the defect is undone, but in r²SCAN stays 1.56 eV over where it began."], "note_on_the_runs": "A run of rough relaxations has up to four, with the time of all and the steps of the longest.", "run_times": ["rough r²SCAN relaxations of a search, in our DFT code, 28 runs (174 to 175 atoms): 77 to 1,066 s each on 8 vCPUs (AMD EPYC).", "relaxations with a learned potential, and not DFT, 2 runs (175 atoms): 6 to 8 s each on one shared H100.", "r²SCAN relaxation and single point, in our DFT code, 5 runs (174 to 175 atoms): 163 to 710 s each on 8 vCPUs (AMD EPYC, Intel Xeon).", "single points in HSE06, DD-PBE0, HISS, with the search for lower states, in our DFT code, 3 runs (175 atoms): 46 to 47 s each on one H100.", "HSE06 relaxation and single point, in our DFT code, 3 runs (175 atoms): 30 to 34 s each on one H100.", "r²SCAN force constants by finite differences, in our DFT code, 3 runs (175 atoms): 196 to 1,212 s each on 8 vCPUs (AMD EPYC, Intel Xeon).", "rough r²SCAN relaxations of a search, in our DFT code, 29 runs (174 to 175 atoms): 149 to 3,650 s each on 4 vCPUs (AMD EPYC, Intel Xeon).", "the molecule H₂ in each method, in our DFT code (2 atoms): 63 s on one H200.", "rough r²SCAN relaxations of a search, in our DFT code (174 atoms): 12 s on one H200.", "r²SCAN relaxation and single point, in our DFT code (174 atoms): 16 s on one H200.", "single points in HSE06, DD-PBE0, HISS, with the search for lower states, in our DFT code (174 atoms): 54 s on one H200.", "HSE06 relaxation and single point, in our DFT code (174 atoms): 27 s on one H200.", "single points in r²SCAN, HSE06, DD-PBE0, HISS, with the search for lower states, in our DFT code (174 atoms): 130 s on one H200.", "single points in HSE06, with the search for lower states, in our DFT code (174 atoms): 44 s on one H200."]}